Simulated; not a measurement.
{"formula": "Na2YNpTe4", "space_group": "P2/m", "property": "altermagnetism and spin splitting", "method": {"name": "r²SCAN+rVV10", "program": "dft", "known_error": "Its classing of a given order agreed with a second analysis for all 137 antiferromagnets in our tests, so it is as sure as the calculated order and structure."}, "notes": ["These values belong to the calculated collinear order, which may well not be the real one, and another order would have others.", "The values leave out spin–orbit coupling.", "The remaining notes are on the crystal's structure and ground state.", "A partly filled 5f shell has several states in r²SCAN, and a calculation can end in one that is up to 0.1 eV per atom above the lowest, with another gap and another ranking of the magnetic orders.", "The moments on neptunium are the spins alone, without the orbital moment, which opposes the spin and is usually as large or larger. The real moments on neptunium, and their order, may be quite different, or they may vanish.", "The ground state's two gaps alone don't show whether spin–orbit coupling has inverted the bands.", "With moments on an open 5f shell, the gap in r²SCAN+rVV10 was typically one to two thirds of HSE06's in our tests, both without spin–orbit coupling, which may narrow them.", "With spin–orbit coupling a gap in r²SCAN+rVV10 is usually too narrow, unless the bands are inverted, so it needn't be nearer the real one than the gap without.", "r²SCAN+rVV10 can choose the wrong magnetic order, or give one to a crystal that really has none."], "caution": "The crystal's structure or ground state is in some doubt; see the notes after the results.", "values": {"is_altermagnet": false, "largest_spin_moment_within_a_sphere_μB": 3.84}, "structure": {"cell": {"a": 7.741, "b": 4.455, "c": 7.846, "beta": 109.06}, "sites": [["Na", "1a", 0, 0, 0], ["Na", "1e", 0.5, 0.5, 0], ["Y", "1f", 0, 0.5, 0.5], ["Np", "1g", 0.5, 0, 0.5], ["Te", "2m", 0.2401, 0, 0.7368], ["Te", "2n", 0.2469, 0.5, 0.2596]], "relaxed_in": "r²SCAN+rVV10", "starting_structure": "a calculated one from the Alexandria database"}, "ground_state": {"method": "r²SCAN+rVV10", "program": "dft", "energy_above_hull_meV_per_atom": 2, "magnetic_order": "antiferromagnetic", "kind_of_order_is_decided_in_this_method": false}, "notes_on_the_results": {"notes": ["In the calculated order, spins are opposed in all of the Np–Np pairs at 4.46 Å. The real crystal's pattern can be another.", "It isn't an altermagnet, since a translation takes one spin's atoms to the other's, which makes the two spins' bands the same at every k-point. None of the orders that were searched is one.", "The remaining notes are on the crystal's structure and ground state.", "Its orders lie further apart than couplings of spins could put them, mostly by their fillings of the 5f orbitals, so the order is in doubt."]}}